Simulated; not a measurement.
{"formula": "Rh3Pt5", "space_group": "P4/mmm", "property": "magnetic moments under pressure", "method": {"name": "r²SCAN, from cells of slightly less and more volume with the shape and atoms relaxed, at 0 K", "program": "dft", "known_error": "In our tests of r²SCAN on three strongly magnetic metals, the net moment's fall with pressure was within 12% of the measured one in two of them, but three times too small in YFe₂, and in 29 crystals whose d ln m/d ln V was 1 or more, another meta-GGA found no magnetic order in half, and typically differed by a factor of two in the rest."}, "notes": ["The values leave out spin–orbit coupling.", "The remaining notes are on the crystal's structure and ground state.", "The magnetic orders were compared without spin–orbit coupling, which is strong on Rh, and can change which is lowest.", "r²SCAN can give a metal moments that are too large, or that the real one lacks, and can choose the wrong order."], "caution": "The crystal's structure or ground state is in some doubt; see the notes after the results.", "structure": {"cell": {"a": 2.747, "c": 15.691}, "sites": [["Rh", "1a", 0, 0, 0], ["Rh", "2h", 0.5, 0.5, 0.3768], ["Pt", "1b", 0, 0, 0.5], ["Pt", "2g", 0, 0, 0.2541], ["Pt", "2h", 0.5, 0.5, 0.123]], "relaxed_in": "r²SCAN", "starting_structure": "a calculated one from the Alexandria database"}, "values": {"log_moment_slope_with_log_volume": 4.67, "hydrostatic_bulk_modulus_GPa": 253}, "ground_state": {"method": "r²SCAN", "program": "dft", "energy_above_hull_meV_per_atom": 4, "magnetic_order": "ferrimagnetic", "kind_of_order_is_decided_in_this_method": false}, "notes_on_the_results": {"notes": ["With 2% less and more volume (steps of 0.02 in ln V), and the shape and atoms relaxed, in the same magnetic order, the pressure changes by +5.33 and −4.80 GPa, which is a bulk modulus of 253 GPa. Each 1% of volume changes a by 0.31% and c by 0.38%.", "The integral of the spin density's size, which is 0.52 μB per atom, changes by −10.01% when squeezed and by +8.68% when stretched, so d ln m/d ln V is 4.67. The net moment changes by −0.168 and +0.127 μB per formula unit.", "The remaining notes are on the crystal's structure and ground state.", "The magnetic order is undecided, since the lowest states are too close to rank with confidence."]}, "run_times": {"this_property": ["r²SCAN relaxation in a fixed cell, 7 runs (8 atoms, 784 k-points, spin-polarised): from 13 s (1 step) to 71 s (3 steps) on 16 vCPUs, summing to 4.2 min."]}}